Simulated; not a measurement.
{"formula": "CsNpVBr6", "space_group": "P312", "property": "electric field gradients and quadrupole couplings", "method": {"name": "r²SCAN+U (U = 1 eV on Np and 1 eV on V)", "program": "dft", "known_error": "In our tests on 74 crystals, none a known magnet or with a U, 83 quadrupole couplings lay typically 10% from the measured ones, but small ones can be far off, and in four salts with nearly degenerate d orbitals Fe's Mössbauer splittings were mostly 1.6 to 3 times too large."}, "notes": ["The gradients are for atoms at rest. Vzz is the tensor's principal value of largest size. A coupling is the size of eQVzz/h, for the isotope's tabulated quadrupole moment Q (Stone, IAEA, INDC(NDS)-0833, 2021).", "Spin–orbit coupling is left out, which can move the gradients at and beside Np. In our tests it moved some heavy elements' by next to nothing, and Bi's in Bi₂Se₃ by over half.", "The gradients are those of the magnetic state, whose order, uneven filling of the orbitals or slight distortion can give a site a gradient or an asymmetry that the structure's symmetry forbids. Where it makes a site's atoms differ, the largest is given. An NQR line leaves out the hyperfine field of that order, which would split it.", "The remaining notes are on the crystal's structure and ground state.", "The ground state's moments on neptunium are the spins alone, without the orbital moments that spin–orbit coupling brings. The real moments on neptunium, and their order, may be quite different, or they may vanish.", "In our tests on five chlorides and bromides, the gap in r²SCAN with a U was up to 1.5 eV too narrow.", "r²SCAN+U can choose the wrong magnetic order, or give one to a crystal that really has none."], "caution": "The crystal's structure or ground state is in some doubt; see the notes after the results.", "structure": {"cell": {"a": 7.151, "c": 8.306}, "sites": [["Cs", "1a", 0, 0, 0], ["Np", "1d", "1/3", "2/3", 0.5], ["V", "1f", "2/3", "1/3", 0.5], ["Br", "6l", 0.3752, 0.0245, 0.3065]], "relaxed_in": "r²SCAN+U (U = 1 eV on Np and 1 eV on V)", "starting_structure": "a calculated one from the Alexandria database"}, "values": {"sites": {"Cs": {"Vzz_1e21_V_per_m2": -5.19, "asymmetry": 0.0, "isotope": "133Cs", "quadrupole_coupling_size_MHz": 0.43, "highest_NQR_line_MHz": 0.092}, "Np": {"Vzz_1e21_V_per_m2": null}, "V": {"Vzz_1e21_V_per_m2": -0.33, "asymmetry": 0.0, "isotope": "51V", "quadrupole_coupling_size_MHz": 0.417, "highest_NQR_line_MHz": 0.089}, "Br": {"Vzz_1e21_V_per_m2": -11.7, "asymmetry": 0.74, "Vzz_axis": "at 87° to its shortest bond (to V)", "isotope": "79Br", "quadrupole_coupling_size_MHz": 87.4, "highest_NQR_line_MHz": 47.6}}}, "ground_state": {"method": "r²SCAN+U", "program": "dft", "energy_above_hull_meV_per_atom": 50, "magnetic_order": "ferromagnetic", "kind_of_order_is_decided_in_this_method": false}, "notes_on_the_results": {"notes": ["In 10²¹ V/m², Vzz comes out as +1.91 (asymmetry 0.00) at Np. That isn't given as a value, since the f shell may be partly filled, and this calculation can't be relied on for which of its orbitals are filled.", "By Löwdin's projections, Br's p orbital along the axis of Vzz holds 1.89 electrons, and the two across it 1.77 each on average. These counts move charge from anions to cations, so they compare only between sites with like neighbours, and to about 0.03 electron. In our tests an imbalance of under 0.2 electron followed the gradient poorly.", "The remaining notes are on the crystal's structure and ground state.", "The magnetic order is undecided, since the lowest states are too close to rank with confidence.", "The electrons with a U may settle in several states, and this is the lowest that a search found in this cell."]}, "run_times": {"this_property": ["r²SCAN+U single point with electric field gradients (9 atoms, 150 k-points, spin-polarised): 98 s on 4 vCPUs (Intel Xeon).", "r²SCAN+U single point (9 atoms, 150 k-points, spin-polarised): 1.9 min on 4 vCPUs (Intel Xeon).", "Together these used 14 vCPU-minutes."]}}